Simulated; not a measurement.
{"property": "core-level binding energies and their shifts (XPS)", "surface": "α-cristobalite SiO₂(101) with 2.4 OSiMe₃ and 2.4 OH per nm²", "species": "SiPh(OMe)3 (trimethoxy(phenyl)silane), adsorbed whole. No atom of it is within bonding distance of the surface. It accepts 1 hydrogen bond.", "structure_from": "r²SCAN+rVV10 in our DFT code relaxed it, after a search with a learned potential. It's the lowest structure found in which the adsorbate stays whole, and its reactions, which may lead lower, weren't searched for. In that functional it lies at -0.86 eV from the clean slab and the free adsorbate.", "series": ["Core levels after adsorption of SiPh(OMe)3 on the metals, nitrides and oxides that meet in selective deposition, changing the surface"], "slab": "The slab was cut from the bulk crystal, with two sheets of tetrahedra. Its lowest layers are held at the bulk's places, and their cut bonds are capped with H. Its top was annealed with the learned potential PET-MAD-S 1.6, and r²SCAN+rVV10 then chose among several forms. SiMe₃ took the place of H in half of the silanols. Here its cell has 67 O, 37 Si, 62 H and 21 C in all, on 1.63 nm², which makes 0.61 of the added species per nm². The groups are crowded, and this is one of several ways to place them.", "definition": "A binding energy is the energy that takes one electron out of that atom's core shell, with the other electrons relaxed and the nuclei held, as in the main line of an X-ray photoelectron spectrum (XPS). It counts from the clean face's vacuum level, with the substrate's own lines held where they are on the clean face, as spectra are aligned in practice. A measured spectrum counts from the sample's Fermi level, and so lies several eV lower, so it's the distances between the lines here, the substrate's included, that compare with one. A shift is this line less the other, so that a positive one is a higher binding energy. Its initial-state part is the change in the depth of the shell's Kohn–Sham level without a hole, and its final-state part is the rest, which is negative where the hole is better screened. Satellites, multiplets and vibrations are left out.", "method": "Plane-wave PAW DFT in VASP 6.6.1, in r²SCAN, HSE06 and PBEsol, all on that one structure, with a cutoff of 450 eV, real-space projectors, Gaussian smearing of 0.05 eV, the Γ point, and the Coulomb kernel cut off across the vacuum. The PAW files are O, Si_GW, H and C. Each energy is the difference of two self-consistent total energies, with and without the hole (ΔSCF). The hole is spherical and has no spin, and the rest of the core is frozen. The runs have no spin. The electron leaves the slab. Our own classical correction turns the thin slab, with a hole in every cell, into a thick solid with one hole. It treats the hole as a charge in a layered dielectric (after Komsa and Pasquarello, Phys. Rev. Lett. 110, 095505, 2013), whose permittivity is the slab's own answer to a field in r²SCAN. With a hole the bands' fillings are held, with few or no empty bands, so VASP's warnings of too few bands and of their order are expected. The energy is minimised until a step gains under 3 meV, or for at most 16 steps (twice, if those still gain over 30), in PBEsol from the ground state's orbitals, and then in each other functional from the last one's. That aims at the state which grows out of the ground state, though where the hole pulls an empty level down, electrons can drift into it. Charges are Bader's, from critic2, and count the hole's own. They're only a rough guide to a shift, since a hole makes its atom's basin swell, and the border between two atoms of one element moves easily. So a species' gain of Bader electrons overstates what the hole draws from the slab, most of all where its atom is bonded to the surface. A bond here is a distance within about 0.4 Å of the sum of two covalent radii.", "scale": "The calculation gives only differences, so each functional is made to match one measured line of each element, which no shift depends on: Si 2p3/2 at 107.1 eV in SiH4 gas (our estimate from the 107.3 eV that Ozaki et al., 2016 give for Si 2p, which we take for the doublet's centre); O 1s at 539.9 eV in H2O gas (as given by Ozaki et al., 2016); C 1s at 290.84 eV in CH4 gas (as given by Wang and Chong, 2025).", "known_errors": "Our lab check was on OH, water and small molecules on oxides, half of them on TiO₂. r²SCAN missed 14 measured shifts between two lines of one element in one sample by 0.30 eV on average, or 11% of their mean size (HSE06 by 0.31 eV and PBEsol by 0.29 eV), and by 1.1 at most, and had the right sign in 14 of the 14 of 0.2 eV or more. It missed 4 distances between lines of unlike elements by 0.34 eV on average, or 0.16% (HSE06 by 0.26 eV and PBEsol by 0.53 eV), and by 0.5 at most. That met our own marks. It had no case like this one, with such a species on this sort of substrate, so these values' errors may be larger. On the molecules by which we chose the PAW files, r²SCAN's shifts differed on average from those of all-electron PySCF, whose whole core relaxes, by 0.18 eV for Si (7%; 6 molecules; 0.11 eV in the final-state part alone), 0.03 eV for O (2%; 8 molecules; 0.05 eV in the final-state part alone) and 0.05 eV for C (1%; 10 molecules; 0.03 eV in the final-state part alone). In tests on a few insulators and semiconductors, a line moved by 0.03 eV on average and 0.16 at most with the holes twice as far apart, at the same coverage (21 holes, in PBEsol); by 0.03 eV on average and 0.10 at most with a thicker slab (9 holes, in PBEsol); by 0.01 eV on average and 0.08 at most with a finer k-mesh (15 holes, in PBEsol); by 0.03 eV on average and 0.13 at most with a cutoff of 600 eV and exact projectors (9 holes, in r²SCAN). Between our thin slabs of one compound, the distance of the substrate's own lines from each other varies by up to about 0.4 eV (0.7 in SrTiO₃). No shift of a surface species from a free molecule was checked against measurements, and such a one also has the error of the face's vacuum level. The lines are for this coverage, and include the field of the species in the other cells. In three PBEsol tests outside metals, a quarter of the coverage moved a line by 0.14 to 0.37 eV, or 14 to 27% of the species' change to the vacuum level. A line also depends on its structure: bonds 0.02 Å shorter moved one molecule's Hf 4f by 0.22 eV.", "substrate": {"about": "Its own lines are of a hole on one atom near the clean slab's middle, which is only 7 Å under its outermost atoms, moved by their initial-state shifts to the mean of that element's atoms there.", "binding_energy_eV": {"Si 2p3/2": {"r²SCAN": 107.84, "HSE06": 107.87, "PBEsol": 107.58}, "O 1s": {"r²SCAN": 537.27, "HSE06": 537.23, "PBEsol": 537.22}}, "electronic_permittivity_in_the_slab's_middle_in_r²SCAN": 2.2, "change_of_the_vacuum_level_from_the_clean_face's_in_r²SCAN_eV": -0.37}, "lines": [{"line": "Si 2p3/2", "atom": "Si1", "which_is": "Si in SiPh(OMe)3 (which has no bond to the surface), bonded to 3 O and C", "atoms_like_it_with_itself": 1, "bond_lengths_ang": {"O": [1.62, 1.63, 1.64], "C": [1.85]}, "height_over_the_clean_face's_outermost_heavy_atom_ang": 0.6, "binding_energy_eV": {"r²SCAN": 106.97, "HSE06": 107.03, "PBEsol": 106.83}, "shifts": [{"from": "the substrate's own line", "eV": {"r²SCAN": -0.87, "HSE06": -0.84, "PBEsol": -0.75}, "initial-state_part_in_r²SCAN_eV": -0.64, "final-state_part_in_r²SCAN_eV": -0.23}, {"from": "free SiPh(OMe)3's Si bonded to 3 O and C", "eV": {"r²SCAN": -0.14, "HSE06": -0.14, "PBEsol": -0.19}, "initial-state_part_in_r²SCAN_eV": 0.56, "final-state_part_in_r²SCAN_eV": -0.7}], "in_r²SCAN": {"bader_charge_without_and_with_the_hole_e": [3.1, 2.98], "species'_gain_of_bader_electrons_with_the_hole": 0.06, "correction_for_the_hole's_images_already_included_eV": 2.4}}, {"line": "O 1s", "atom": "O2", "which_is": "O in SiPh(OMe)3 (which has no bond to the surface), bonded to C and Si", "atoms_like_it_with_itself": 3, "bond_lengths_ang": {"C": [1.42], "Si": [1.63]}, "height_over_the_clean_face's_outermost_heavy_atom_ang": 0.9, "binding_energy_eV": {"r²SCAN": 537.44, "HSE06": 537.41, "PBEsol": 537.49}, "shifts": [{"from": "the substrate's own line", "eV": {"r²SCAN": 0.17, "HSE06": 0.18, "PBEsol": 0.27}, "initial-state_part_in_r²SCAN_eV": 0.21, "final-state_part_in_r²SCAN_eV": -0.04}, {"from": "free SiPh(OMe)3's O bonded to C and Si", "eV": {"r²SCAN": -0.36, "HSE06": -0.37, "PBEsol": -0.41}, "initial-state_part_in_r²SCAN_eV": 0.47, "final-state_part_in_r²SCAN_eV": -0.83}], "in_r²SCAN": {"bader_charge_without_and_with_the_hole_e": [-1.39, -0.79], "species'_gain_of_bader_electrons_with_the_hole": 0.06, "range_of_the_like_atoms'_initial-state_shifts_from_this_one_eV": [-0.07, 0.25], "correction_for_the_hole's_images_already_included_eV": 2.43}}, {"line": "C 1s", "atom": "C3", "which_is": "C in SiPh(OMe)3 (which has no bond to the surface), bonded to 3 H and O", "atoms_like_it_with_itself": 3, "bond_lengths_ang": {"H": [1.09, 1.09, 1.09], "O": [1.44]}, "height_over_the_clean_face's_outermost_heavy_atom_ang": -1.2, "binding_energy_eV": {"r²SCAN": 291.38, "HSE06": 291.41, "PBEsol": 291.27}, "shifts": [{"from": "free SiPh(OMe)3's C bonded to 3 H and O", "eV": {"r²SCAN": -0.75, "HSE06": -0.75, "PBEsol": -0.81}, "initial-state_part_in_r²SCAN_eV": 0.23, "final-state_part_in_r²SCAN_eV": -0.98}], "in_r²SCAN": {"bader_charge_without_and_with_the_hole_e": [0.53, -0.57], "species'_gain_of_bader_electrons_with_the_hole": 0.06, "range_of_the_like_atoms'_initial-state_shifts_from_this_one_eV": [-0.06, 0.17], "correction_for_the_hole's_images_already_included_eV": 2.27}}, {"line": "C 1s", "atom": "C4", "which_is": "C in SiPh(OMe)3 (which has no bond to the surface), bonded to 2 C and Si", "atoms_like_it_with_itself": 1, "bond_lengths_ang": {"C": [1.4, 1.4], "Si": [1.85]}, "height_over_the_clean_face's_outermost_heavy_atom_ang": 1.9, "binding_energy_eV": {"r²SCAN": 289.38, "HSE06": 289.46, "PBEsol": 289.52}, "shifts": [{"from": "free SiPh(OMe)3's C bonded to 2 C and Si", "eV": {"r²SCAN": -0.23, "HSE06": -0.23, "PBEsol": -0.26}, "initial-state_part_in_r²SCAN_eV": 0.37, "final-state_part_in_r²SCAN_eV": -0.6}], "in_r²SCAN": {"bader_charge_without_and_with_the_hole_e": [-0.62, -1.5], "species'_gain_of_bader_electrons_with_the_hole": 0.05, "correction_for_the_hole's_images_already_included_eV": 2.53}}, {"line": "C 1s", "atom": "C5", "which_is": "C in SiPh(OMe)3 (which has no bond to the surface), bonded to H and 2 C", "atoms_like_it_with_itself": 5, "bond_lengths_ang": {"H": [1.08], "C": [1.39, 1.39]}, "height_over_the_clean_face's_outermost_heavy_atom_ang": 3.4, "binding_energy_eV": {"r²SCAN": 289.98, "HSE06": 290.04, "PBEsol": 290.03}, "shifts": [{"from": "free SiPh(OMe)3's C bonded to H and 2 C (the mean of 5 such atoms, at 290.14 eV in r²SCAN, which lie from 290.06 to 290.19)", "eV": {"r²SCAN": -0.16, "HSE06": -0.15, "PBEsol": -0.19}, "initial-state_part_in_r²SCAN_eV": 0.34, "final-state_part_in_r²SCAN_eV": -0.5}], "in_r²SCAN": {"bader_charge_without_and_with_the_hole_e": [0.05, -1.22], "species'_gain_of_bader_electrons_with_the_hole": 0.04, "range_of_the_like_atoms'_initial-state_shifts_from_this_one_eV": [-0.06, 0.08], "correction_for_the_hole's_images_already_included_eV": 2.58}}], "agreement_of_the_functionals": {"shifts_whose_sign_they_agree_on": 7, "shifts_whose_sign_they_disagree_on": 0, "their_mean_span": "0.06 eV, or 17% of the shifts' mean size"}, "clean_face's_top_atoms'_binding_energies_in_r²SCAN_eV": ["C bonded to 3 H and Si, 0.0 Å deep: 289.00", "Si bonded to O and 3 C, 1.4 Å deep: 105.70", "O bonded to H and Si, 3.3 Å deep: 537.76", "Si bonded to 4 O, 4.9 Å deep: 107.86", "O bonded to 2 Si, 2.7 Å deep: 536.72", "C bonded to 3 H and Si, 0.8 Å deep: 288.84", "C bonded to 3 H and Si, 1.9 Å deep: 288.60", "Si bonded to 4 O, 4.3 Å deep: 107.73"], "structure": {"about": "In Å, with z along the outward normal. The atoms with lines are numbered, and the rest of the species and the slab's nearest atoms follow.", "cell_ang": [[12.857, 0.0, 0.0], [-2.052, 12.692, 0.0], [0.0, 0.0, 26.0]], "atoms": ["Si1 0.00 0.00 0.00", "O2 -1.20 -1.04 0.37", "C3 -1.71 1.15 -1.80", "C4 0.13 1.24 1.37", "C5 -0.93 2.88 2.81", "C -1.01 1.91 1.82", "C 0.30 3.17 3.39", "C 1.44 2.49 2.98", "C 1.36 1.53 1.98", "H -1.98 1.68 1.39", "H -1.82 3.41 3.13", "H 0.37 3.93 4.17", "H 2.40 2.71 3.44", "H 2.25 1.02 1.65", "C -1.37 -1.68 1.63", "H -2.39 -2.05 1.68", "H -0.68 -2.53 1.73", "H -1.20 -0.99 2.46", "O -0.42 0.62 -1.46", "H -2.14 1.71 -0.96", "H -2.39 0.33 -2.08", "H -1.59 1.82 -2.65", "C 2.03 -1.13 -1.43", "O 1.46 -0.67 -0.20", "H 2.71 -1.95 -1.20", "H 1.27 -1.50 -2.11", "H 2.58 -0.32 -1.91", "H 0.37 0.58 -3.07", "H -1.77 -1.89 -1.61", "H 0.31 -3.32 -0.33", "H 1.17 -3.92 -1.75", "H 2.94 1.73 -0.61", "H -1.92 4.10 -1.61", "H 5.15 -1.31 -0.84", "H -0.98 -2.15 -3.17", "H -3.93 -1.09 -0.52", "H 3.72 -1.65 -3.86", "H -3.67 -2.84 -0.49", "O -2.37 1.82 -5.27", "O 0.76 0.82 -3.93", "H 0.91 2.92 -0.79", "H 4.16 2.56 0.34", "H 4.42 0.89 -0.16", "O 4.34 1.43 -3.26", "H -4.96 -2.12 0.47", "H 5.34 -0.65 -2.46", "C 4.01 1.85 -0.48", "O -3.22 3.87 -3.92", "C -4.43 -2.06 -0.48", "C -1.73 -2.55 -2.48", "C 0.36 -4.14 -1.05"]}, "run_times": ["the ground state of a slab in VASP, in PBEsol and then r²SCAN and then HSE06, with its answer to a field (187 atoms): 2,243 s on 16 vCPUs (Intel Xeon).", "a core hole of a slab in VASP, in PBEsol and then r²SCAN and then HSE06, 5 runs (187 atoms): 994 to 1,337 s each on 16 vCPUs (AMD EPYC, Intel Xeon)."]}